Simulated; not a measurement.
{"formula": "CaMn2O4", "space_group": "Pbcm", "property": "sound speeds, the Debye temperature, and rough estimates of the thermal conductivity", "method": {"name": "Christoffel's equation for sound, starting from the crystal as relaxed in revTPSS", "program": "VASP 6.6.1", "in_general": "The elastic constants, from strained cells in the ground state's own method, give the speeds and the Debye temperature. Cahill's model gives the conductivity of a glass, and Slack's formula a rough one for the crystal, with no scattering calculated and the anharmonicity guessed from Poisson's ratio. In our test on 51 measured crystals, with r²SCAN's elastic constants, Slack's was typically off by a factor of 2.6, either way. The ground state's own program gives the stresses. Our own scripts fit the elastic constants to them, and apply the published formulas."}, "structure": {"cell": {"a": 3.169, "b": 9.887, "c": 9.691}, "sites": [["Ca", "4d", 0.183, 0.1463, 0.25], ["Mn", "8e", 0.3018, 0.6142, 0.5677], ["O", "4c", 0.0976, 0.25, 0], ["O", "4d", 0.3063, 0.817, 0.25], ["O", "8e", 0.3031, 0.5274, 0.108]], "relaxed_in": "revTPSS", "starting_structure": "a measured one from the Crystallography Open Database"}, "values": {"longitudinal_sound_speed_of_a_polycrystal_in_km/s": null, "shear_sound_speed_of_a_polycrystal_in_km/s": null, "Debye_mean_of_the_sound_speeds_in_km/s": null, "highest_sound_speed_in_any_direction_in_km/s": null, "lowest_sound_speed_in_any_direction_in_km/s": null, "acoustic_impedance_of_a_polycrystal_in_MRayl": null, "Debye_temperature_from_the_elastic_constants_in_K": null, "least_lattice_thermal_conductivity_at_300_K_by_Cahill's_model_in_W/(m_K)": null, "lattice_thermal_conductivity_at_300_K_by_Slack's_formula_in_W/(m_K)": null}, "notes_on_the_results": {"notes": ["Sound, from the elastic constants by VASP's revTPSS: not settled. A strained cell lies 0.5 meV per atom lower than it would if its stress were linear in the strain, so the stresses give no reliable elastic constants. That can happen where a strain lets an open shell's orbitals or spins settle into another state, or where the crystal is near an instability."]}, "run_times": {"this_calculation": ["The learned potential PET-OMat, finite-difference Hessian to precondition DFT's relaxation, 7 runs (56 atoms): 14 to 22 s each on 4 vCPUs (AMD EPYC), summing to 2.3 min.", "VASP, revTPSS relaxation in a fixed cell for the elastic constants, 7 runs (56 atoms, 45 k-points, spin-polarised): from 71 min (2 steps) to 3.7 h (9 steps) on 32 vCPUs, summing to 16 h.", "Together these used 497 vCPU-hours."]}}